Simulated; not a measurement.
{"material": "amorphous Ge₃₂Sb₁₁Te₅₇", "family": "selector and phase-change alloys", "design": {"base": "Te", "second": "Sb", "second_percent": 11, "third": "Ge", "third_percent": 32, "fourth": null, "fourth_percent": 0}, "nominal_atomic_percent": {"Ge": 32.0, "Sb": 11.0, "Te": 57.0}, "method": "One cell of this glass, which learned potentials quenched from the melt and DFT then relaxed. One cell's values scatter about the glass's. The melts were cooled under a load, which was chosen to bring six trial glasses near their measured densities. So fast a quench leaves more disorder than a real glass has, and the composition may really crystallise or unmix. The cells were relaxed in r²SCAN+rVV10 at one k-point, without spin, first by VASP and then more tightly by our DFT code, which moved this cell's atoms by up to 0.17 Å. The density, the neighbours, the spectrum and HSE06's levels are our DFT code's, of the cells as it left them. The moduli, the formation energy and any dielectric constant are VASP's, of the cells as VASP had left them. A cell counts as relaxed if no force is over 0.15 eV/Å. A learned potential proposes how the ions follow a strain or a field, and directions in which it slides are pinned. That can leave one cell's modulus a fifth too high. The moduli are Voigt's averages, an upper bound. Neighbours are counted within 0.4 Å of the sum of their covalent radii but not across four-membered rings, and their means are over the atoms. The mean bond length averages each kind of bond's median. The formation energy is from the elements' crystals and molecules, whose runs had their own cutoff and k-meshes, with no correction. The electrons' responses are plain r²SCAN's. The spectrum is our DFT code's, of independent electrons on a 2×2×2 mesh, with the empty bands raised by HSE06's shift. Tauc's line is fitted where α is 100,000 to 400,000 per cm. The index is at 1550 nm, from that spectrum alone. The index leaves out the defects' absorption, below the Tauc gap or under 0.25 eV in r²SCAN. A nearly gapless cell's index can be a fifth from the others'. In plain r²SCAN this cell's gap is 0.38 eV at Γ, but 0.26 eV on the spectrum's mesh, so a gap at Γ overstates its band gap.", "check_against_measurements": {"summary": "Against measurements on chalcogenide films and glasses, this method's mean error, and its root-mean-square error in a change, were: density 3% low and 4% (32 cases, and 1 with no value); Young's modulus 14% low and 20% (32 cases); index 7% high and 11% (18 cases); dielectric constant κ 4% high and 24% (8 cases, and 2 with no value); Tauc gap 22% low and 29% (27 cases). Over amorphous materials of all sorts, they were 1% high and 2% for 50 bond lengths, and 1% high and 13% for 53 coordination numbers. Between like materials the Tauc gap did no better than predicting no change. There were too few cases to judge dielectric constant κ. No formation energy or thermal conductivity was compared. The check didn't have our DFT code's relaxation, spectra and levels, so the errors with those are untested.", "properties": {"density": {"bar": "met", "least_change_taken_as_resolved": "10%"}, "Young's modulus": {"bar": "missed, with an error in a change of 20%, against a bar of 13% and 44% for predicting no change", "least_change_taken_as_resolved": "22%"}, "refractive index": {"bar": "missed, with an error in a change of 11%, against a bar of 3.5% and 22% for predicting no change", "least_change_taken_as_resolved": "13%"}, "mean bond length": {"bar": "missed, with an error in a change of 2.7% among films, against a bar of 2% and 22% for predicting no change", "least_change_taken_as_resolved": "4%"}, "mean coordination number": {"bar": "missed, with an error in a change of 13% (15% among films), against a bar of 10% and 69% for predicting no change", "least_change_taken_as_resolved": "17%"}}, "failed": {"Tauc gap, between like materials": "an error in a change of 29%, against a bar of 9% and 24% for predicting no change"}}, "atoms_in_the_cell": {"Ge": 32, "Sb": 12, "Te": 57}, "density_g_per_cm3": 5.687, "youngs_modulus_gpa": null, "mean_coordination": 2.851, "mean_bond_length_angstrom": 2.786, "formation_energy_ev_per_atom": 0.046, "refractive_index": 5.117, "tauc_gap_ev": null, "bulk_modulus_gpa": null, "shear_modulus_gpa": null, "hse06_gap_between_levels_at_gamma_ev": 0.543, "failures": ["It gave no response to a field. The electrons didn't reach self-consistency."], "structure_from_the_learned_potential": {"cubic_cell_side_angstrom": 14.67, "positions_angstrom": {"Ge": [[2.35, 1.368, 3.52], [2.362, 0.175, 6.212], [8.345, 4.465, 12.308], [4.636, 11.036, 5.785], [0.827, 10.448, 1.714], [12.102, 13.093, 11.234], [11.066, 8.355, 7.566], [5.046, 11.546, 1.339], [5.768, 9.934, 9.839], [14.485, 8.231, 9.162], [6.52, 8.791, 13.308], [8.773, 10.078, 2.365], [5.795, 5.257, 0.514], [6.724, 5.43, 10.589], [2.706, 6.153, 2.514], [12.331, 14.151, 0.201], [14.062, 14.159, 5.126], [12.438, 8.266, 2.641], [7.526, 12.018, 11.879], [2.086, 10.671, 5.875], [4.007, 8.269, 12.916], [1.152, 12.928, 1.621], [13.902, 8.389, 13.332], [8.584, 14.06, 0.472], [2.489, 7.23, 6.796], [1.17, 1.336, 14.124], [6.171, 14.288, 4.583], [4.678, 2.692, 12.602], [6.343, 8.199, 2.541], [3.207, 3.724, 5.99], [12.406, 12.09, 7.685], [11.925, 11.607, 0.93]], "Sb": [[11.843, 2.965, 12.535], [9.787, 3.45, 8.524], [0.972, 4.198, 11.33], [9.257, 6.256, 4.748], [8.541, 11.081, 6.283], [4.52, 14.405, 0.641], [4.916, 14.359, 10.009], [14.032, 1.036, 8.683], [11.74, 9.174, 11.859], [7.545, 2.482, 6.874], [10.983, 1.714, 3.8], [13.779, 6.967, 5.139]], "Te": [[3.65, 5.586, 13.789], [4.092, 9.028, 1.294], [8.493, 14.652, 5.987], [4.62, 11.181, 12.305], [4.777, 2.202, 4.561], [1.067, 7.485, 11.741], [14.466, 10.855, 13.942], [8.354, 5.911, 8.585], [7.232, 3.23, 14.364], [11.601, 13.118, 5.381], [10.725, 9.089, 0.673], [2.661, 9.41, 8.241], [8.094, 9.299, 11.212], [13.329, 10.837, 3.201], [9.046, 2.241, 11.018], [2.23, 1.582, 11.57], [13.529, 10.952, 10.489], [14.352, 3.973, 13.82], [3.276, 2.336, 0.953], [10.171, 12.554, 12.83], [13.536, 0.17, 12.541], [0.407, 5.885, 7.7], [6.357, 9.348, 6.975], [2.137, 13.363, 13.921], [11.477, 5.59, 6.339], [10.1, 10.81, 8.652], [9.778, 12.664, 2.478], [7.242, 12.91, 9.334], [4.829, 7.34, 10.362], [2.988, 12.293, 10.369], [13.438, 9.398, 6.642], [4.642, 13.5, 6.948], [6.369, 11.554, 3.769], [14.159, 0.343, 2.037], [13.098, 3.641, 9.967], [10.078, 9.241, 4.734], [7.334, 10.959, 14.652], [6.912, 0.78, 2.126], [4.622, 5.75, 6.785], [11.419, 14.395, 9.048], [12.496, 3.967, 2.866], [10.479, 1.411, 0.699], [12.007, 7.169, 9.893], [2.36, 2.261, 7.994], [1.416, 4.343, 4.156], [3.097, 13.355, 3.315], [5.381, 5.563, 3.104], [10.607, 5.541, 13.048], [0.684, 13.13, 7.548], [5.35, 3.338, 10.007], [8.619, 3.368, 4.366], [7.694, 7.086, 0.34], [2.035, 8.192, 4.394], [14.18, 7.116, 0.956], [13.348, 2.007, 6.084], [10.415, 5.647, 2.178], [5.957, 0.111, 12.708]]}}, "structure_relaxed_by_dft": {"cubic_cell_side_angstrom": 14.781, "positions_angstrom": {"Ge": [[2.431, 1.543, 3.446], [2.202, 0.042, 6.183], [8.365, 4.461, 12.598], [4.793, 10.993, 5.574], [0.803, 10.668, 1.66], [12.109, 13.212, 11.428], [11.155, 8.333, 7.61], [5.058, 11.644, 1.395], [5.7, 9.741, 9.927], [14.65, 8.338, 9.143], [6.511, 8.789, 13.536], [8.887, 10.175, 2.332], [5.9, 5.252, 0.62], [6.839, 5.379, 10.728], [2.812, 6.236, 2.539], [12.488, 14.371, 0.343], [14.044, 14.01, 5.129], [12.691, 8.552, 2.589], [7.456, 11.871, 11.967], [2.266, 10.765, 5.72], [3.956, 8.137, 13.015], [1.187, 13.153, 1.591], [14.161, 8.541, 13.396], [8.598, 14.344, 0.437], [2.455, 7.324, 6.77], [1.236, 1.421, 14.194], [6.059, 14.503, 4.921], [4.797, 2.628, 12.637], [6.611, 8.198, 2.624], [3.147, 3.734, 6.079], [12.223, 12.207, 7.783], [11.826, 11.81, 0.658]], "Sb": [[12.042, 3.064, 12.592], [9.822, 3.515, 8.758], [1.023, 4.258, 11.217], [9.325, 5.999, 4.686], [8.583, 11.033, 6.268], [4.675, 14.542, 0.772], [5.017, 14.513, 10.058], [14.033, 0.871, 8.76], [11.906, 9.151, 11.987], [7.43, 2.841, 7.303], [11.473, 1.697, 4.004], [13.668, 7.167, 4.998]], "Te": [[3.719, 5.581, 14.016], [4.33, 9.052, 1.435], [8.002, 0.104, 6.878], [4.495, 11.07, 12.209], [4.8, 2.277, 4.679], [1.223, 7.69, 11.711], [14.643, 11.036, 13.953], [8.533, 6.023, 8.827], [7.323, 3.131, 14.698], [11.455, 13.413, 5.514], [10.812, 9.008, 0.753], [2.724, 9.534, 8.121], [8.059, 9.28, 11.355], [13.332, 11.156, 2.98], [9.139, 2.303, 11.243], [2.322, 1.659, 11.675], [13.447, 11.064, 10.548], [14.558, 4.219, 13.728], [3.397, 2.373, 0.937], [10.125, 12.524, 12.939], [13.673, 0.094, 12.74], [0.43, 6.003, 7.742], [6.409, 9.252, 6.809], [2.298, 13.609, 14.034], [11.602, 5.606, 6.28], [10.067, 10.729, 8.673], [9.839, 12.826, 2.341], [7.377, 13.075, 9.483], [4.843, 7.164, 10.492], [3.043, 12.476, 10.342], [13.409, 9.524, 6.572], [4.452, 13.411, 6.969], [6.534, 11.829, 3.725], [14.366, 0.52, 2.049], [13.27, 3.619, 9.959], [10.127, 9.313, 4.65], [7.364, 11.077, 14.683], [7.042, 0.901, 2.297], [4.553, 5.777, 6.87], [11.37, 14.485, 9.209], [12.727, 4.019, 2.857], [10.602, 1.449, 0.553], [12.232, 7.226, 9.931], [2.161, 2.183, 7.97], [1.452, 4.481, 4.213], [3.15, 13.605, 3.269], [5.452, 5.626, 3.214], [10.688, 5.571, 13.091], [0.438, 13.186, 7.58], [5.481, 3.278, 9.966], [8.93, 3.095, 4.809], [7.822, 7.043, 0.372], [1.988, 8.307, 4.367], [14.389, 7.295, 0.945], [13.618, 1.925, 6.005], [10.484, 5.437, 2.165], [6.002, 0.116, 12.756]]}}, "structure_as_vasp_had_left_it": {"cubic_cell_side_angstrom": 14.796, "positions_angstrom": {"Ge": [[2.424, 1.551, 3.432], [2.184, 0.059, 6.187], [8.359, 4.446, 12.538], [4.821, 11.001, 5.645], [0.81, 10.659, 1.667], [12.122, 13.214, 11.461], [11.195, 8.351, 7.641], [5.072, 11.661, 1.437], [5.74, 9.779, 9.932], [14.68, 8.38, 9.181], [6.529, 8.808, 13.544], [8.911, 10.185, 2.347], [5.903, 5.253, 0.598], [6.833, 5.363, 10.685], [2.822, 6.291, 2.529], [12.492, 14.385, 0.379], [14.049, 14.019, 5.14], [12.696, 8.529, 2.626], [7.488, 11.911, 11.982], [2.29, 10.812, 5.801], [3.978, 8.173, 13.034], [1.186, 13.154, 1.6], [14.195, 8.536, 13.426], [8.597, 14.344, 0.443], [2.505, 7.363, 6.796], [1.23, 1.418, 14.205], [6.027, 14.492, 4.848], [4.779, 2.618, 12.617], [6.583, 8.19, 2.613], [3.121, 3.756, 6.073], [12.258, 12.223, 7.811], [11.843, 11.819, 0.679]], "Sb": [[12.033, 3.046, 12.585], [9.812, 3.481, 8.689], [0.992, 4.252, 11.219], [9.365, 6.124, 4.681], [8.609, 11.027, 6.323], [4.683, 14.555, 0.759], [5.026, 14.493, 10.028], [14.036, 0.885, 8.764], [11.924, 9.142, 12.027], [7.426, 2.798, 7.181], [11.423, 1.713, 3.985], [13.765, 7.157, 5.106]], "Te": [[3.702, 5.613, 14.048], [4.304, 9.071, 1.422], [8.03, 0.095, 6.72], [4.532, 11.11, 12.25], [4.776, 2.28, 4.698], [1.247, 7.704, 11.732], [14.654, 11.043, 13.973], [8.555, 6.009, 8.808], [7.31, 3.136, 14.635], [11.467, 13.387, 5.528], [10.849, 9.036, 0.739], [2.752, 9.553, 8.196], [8.089, 9.3, 11.376], [13.352, 11.156, 2.985], [9.131, 2.28, 11.193], [2.281, 1.645, 11.665], [13.47, 11.065, 10.583], [14.524, 4.235, 13.723], [3.412, 2.372, 0.92], [10.141, 12.519, 12.981], [13.675, 0.084, 12.789], [0.44, 6.041, 7.725], [6.432, 9.234, 6.87], [2.285, 13.627, 14.05], [11.613, 5.613, 6.297], [10.104, 10.732, 8.728], [9.859, 12.84, 2.355], [7.357, 12.996, 9.469], [4.868, 7.181, 10.499], [3.032, 12.468, 10.38], [13.453, 9.563, 6.611], [4.434, 13.439, 6.996], [6.563, 11.811, 3.777], [14.369, 0.506, 2.088], [13.244, 3.618, 9.954], [10.183, 9.327, 4.687], [7.371, 11.075, 14.737], [7.039, 0.88, 2.301], [4.572, 5.772, 6.878], [11.369, 14.484, 9.243], [12.725, 4.016, 2.856], [10.594, 1.449, 0.588], [12.271, 7.222, 9.961], [2.139, 2.212, 7.98], [1.443, 4.502, 4.186], [3.148, 13.62, 3.283], [5.467, 5.621, 3.201], [10.669, 5.556, 13.077], [0.436, 13.203, 7.614], [5.469, 3.262, 9.943], [8.908, 3.209, 4.703], [7.823, 7.053, 0.357], [2.018, 8.35, 4.399], [14.455, 7.323, 0.977], [13.592, 1.915, 6.015], [10.524, 5.506, 2.152], [5.996, 0.111, 12.758]]}}, "notes_on_the_results": {"why_null": "Values of tauc_gap_ev that aren't known to be sound are left out. Values of youngs_modulus_gpa, bulk_modulus_gpa and shear_modulus_gpa that aren't known to be sound are left out."}, "run_times": ["melt and quench on a learned NEP in LAMMPS, and an anneal on PET-MAD-S 1.6, 6 runs (96 to 104 atoms): 707 to 1,125 s each on 4 vCPUs (Intel Xeon).", "r²SCAN+rVV10 relaxation in our DFT code, 6 runs (96 to 104 atoms): 87 to 166 s each on 8 vCPUs (AMD EPYC).", "r²SCAN optical spectrum and HSE06 levels in our DFT code, 6 runs (96 to 104 atoms): 124 to 237 s each on 16 vCPUs (AMD EPYC, Intel Xeon)."]}